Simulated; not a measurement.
{"formula": "LiLa2IrO6", "space_group": "P2_1/c", "property": "Bader charges", "method": {"name": "r²SCAN, with Bader's analysis of the density", "program": "our DFT code", "known_error": "In our tests on over 100 crystals, our DFT code's and VASP's mean charges of an element differed by 0.01 e in the median, and by about 0.3 e at most, in perchlorates, where our DFT code's match a calculation with all the electrons."}, "notes": ["A Bader charge is not an oxidation state: in a salt it's usually smaller, and in an alloy it also counts how the atoms share the space.", "Our own script averages the atoms' charges, and gives any maximum of the density on a bond between two like atoms of a non-metal or metalloid to those atoms.", "The values leave out spin–orbit coupling.", "The remaining notes are on the crystal's structure and ground state.", "The magnetic orders were compared without spin–orbit coupling, which is strong on Ir, and can change which is lowest.", "r²SCAN can choose the wrong magnetic order, or give one to a crystal that really has none."], "caution": "The crystal's structure or ground state is in some doubt; see the notes after the results.", "structure": {"cell": {"a": 5.528, "b": 5.627, "c": 9.566, "beta": 124.04}, "sites": [["Li", "2a", 0, 0, 0], ["La", "4e", 0.2366, 0.0505, 0.7456], ["Ir", "2d", 0.5, 0, 0.5], ["O", "4e", 0.1663, 0.1993, 0.4558], ["O", "4e", 0.2679, 0.7203, 0.4592], ["O", "4e", 0.3325, 0.0171, 0.2541]], "relaxed_in": "r²SCAN", "starting_structure": "a measured one from the Crystallography Open Database"}, "values": {"mean_charges_e": {"Li": 0.91, "La": 2.17, "Ir": 1.95, "O": -1.2}, "mean_basin_volumes_Å3": {"Li": 2.9, "La": 17.6, "Ir": 10.9, "O": 12.4}}, "ground_state": {"method": "r²SCAN", "program": "our DFT code", "energy_above_hull_meV_per_atom": 0, "magnetic_order": "antiferromagnetic"}, "notes_on_the_results": {"notes": ["The remaining notes are on the crystal's structure and ground state.", "The ground state's band edges weren't searched for again with spin–orbit coupling, so its gap with that may be too wide.", "Without a U, the gap in r²SCAN of a compound with moments on an open d shell can be several times too narrow.", "By the formula's charges, its Ir has four 5d electrons, and in an octahedron spin–orbit coupling usually leaves such an ion with no moment (J = 0). So the real crystal may well have no moments on Ir, and no order of them. In our tests K₂OsBr₆ and Ba₂YIrO₆ kept their moments even with the coupling, though both are really non-magnetic (Warzanowski et al., doi:10.1103/PhysRevB.108.125120, 2023; and Hammerath et al., arXiv:1707.06027, 2017)."]}, "run_times": {"this_property": ["Our DFT code, r²SCAN single point with Bader charges (40 atoms, 96 k-points, spin-polarised): 93 s on 16 vCPUs (AMD EPYC)."]}}